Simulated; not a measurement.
{"formula": "TiF3", "space_group": "Cmmm", "property": "refractive index and optical absorption", "method": {"name": "r²SCAN+U by independent particles, moved to HSE06's gap, without excitons, local fields, phonons or spin–orbit coupling", "program": "dft", "known_error": "We have no test on magnets, and in our tests on 54 other crystals with direct gaps over 1.2 eV, it missed the refractive index measured below the gap by 3% on average."}, "notes": ["In a magnet one shift for all transitions is crude, and those within an ion's own shell, which colour many such crystals, are missing.", "The onsets share the error of HSE06's gap. In our tests on 44 magnetic insulators of 3d metals, HSE06 missed the measured gap, mostly an edge of absorption, by 0.7 eV on average, and was usually too wide.", "The remaining notes are on the crystal's structure and ground state.", "In our tests on five chlorides and bromides, the gap in r²SCAN with a U was up to 1.5 eV too narrow. We have tested no fluoride, whose gap may be several eV too narrow.", "r²SCAN+U can choose the wrong magnetic order, or give one to a crystal that really has none.", "A U can give moments to a compound with one d electron that really has none, as it does the metal SrVO₃, and VO₂, whose ions really pair.", "With a U, an order of the d orbitals can distort a crystal far more than it really does."], "structure": {"cell": {"a": 5.422, "b": 5.707, "c": 3.971}, "sites": [["Ti", "2a", 0, 0, 0], ["F", "2d", 0, 0, 0.5], ["F", "4e", 0.25, 0.25, 0]], "relaxed_in": "r²SCAN+U (U = 1.4 eV on Ti)", "starting_structure": "a calculated one from the Materials Project"}, "values": {"refractive_index_at_long_wavelengths": 1.49, "electronic_permittivity": 2.22, "refractive_index_at_589_nm": 1.51, "refractive_index_at_589_nm_by_polarisation": {"along a": 1.51, "along b": 1.52, "along c": 1.51}, "birefringence_at_long_wavelengths": 0.007, "birefringence_at_589_nm": 0.011, "abbe_number": null, "onset_of_direct_absorption_at_1_per_μm_eV": 3.02, "onset_above_band_gap_eV": 0.41, "onset_of_direct_absorption_at_10_per_μm_eV": 3.92, "direct_absorption_at_589_nm_per_μm": 0, "efficiency_of_an_ideal_solar_cell_0.5_μm_thick_by_direct_absorption_percent": 2.4}, "ground_state": {"method": "r²SCAN+U", "program": "dft", "energy_above_hull_meV_per_atom": 19, "magnetic_order": "antiferromagnetic"}, "notes_on_the_results": {"notes": ["Every transition is moved up by 1.20 eV, which makes the least direct gap 2.67 eV, as in HSE06. The band gap in HSE06 is 2.61 eV, and without phonons nothing is absorbed between the two.", "The transition across r²SCAN+U's least direct gap is forbidden or nearly so: its Kane energy 2|p|²/m is under 0.01 eV. No transition at that point up to 3.0 eV higher has a mean Kane energy of 1 eV.", "Direct absorption that is under 1 per μm, but can still matter in a thick piece, begins at the least direct gap of 2.67 eV.", "Some polarisation reaches 1 per μm at 3.00 eV, and at 3.15 eV all of them do, a spread of 0.15 eV. By axis, it is first reached at 3.00 eV along a, 3.01 eV along b and 3.15 eV along c.", "Up to 10 eV, the mean ε₂, smoothed, has peaks of 0.44 at 3.2 eV, 0.49 at 4.0 eV, 1.0 at 5.4 eV and 2.3 at 8.1 eV.", "The mean index rises by 0.0244 from 656 to 486 nm, for an Abbe number of 21.0, which doesn't count, since the crystal absorbs at or near those wavelengths.", "Sunlight (AM1.5G) offers 4.9 mA/cm² above the band gap of 2.61 eV, of which a film 500 nm thick on a mirror, with no reflection at its front, absorbs 1.1 by direct transitions. With only the radiative loss of a perfect absorber with that gap, a film's efficiency would be 2.4%.", "The remaining notes are on the crystal's structure and ground state.", "The crystal's relaxation began in space group Pm-3m with 4 atoms in the primitive cell, and didn't keep that symmetry.", "The crystal lies 19 meV per atom above another structure of this formula, one from the Materials Project in space group C2/c."]}, "run_times": {"this_property": ["HSE06 single point (8 atoms, 4×4×4 k-mesh, spin-polarised): 9 s on 16 vCPUs (AMD EPYC).", "r²SCAN+U single point with independent-particle optics, 2 runs (8 atoms, 300 k-points, spin-polarised): 24 s (1 k-point for the optics, 22 empty bands) and 7.9 min (37 empty bands) on 4 vCPUs (AMD EPYC).", "Together these used 36 vCPU-minutes."]}}